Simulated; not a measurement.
{"formula": "MnInAlF6", "space_group": "P312", "property": "orbital make-up of the electronic states", "method": {"name": "r²SCAN+U (U = 1.7 eV on Mn), with Löwdin's projections of the states", "program": "our DFT code", "known_error": "In our tests on eleven compounds of Cr to Ni, VASP's U, which acts on other orbitals than our DFT code's, gave the d states 1 to 9 points more of the valence edge, in one made the lowest empty state another band's, and moved the d states' centre up by up to 0.4 eV and the anion's p down by up to 0.6 in the five where those were compared, while another choice of orbitals often changes a share by 10 to 60% of itself."}, "notes": ["Our DFT code projects the states on free atoms' orbitals, made orthogonal by Löwdin's method, and our own script averages over energy, so counts and shares are approximate.", "A shell's centre is the mean energy of the middle 80% of its filled states, over all its element's atoms, and its marks are the means around their 10% and 90% points. Its count includes its share of the bonds, so a formally empty shell has one too.", "What a shell has below the lowest energy that is counted, as in the 2s bands of N, O and F, is left out, so its count can be short.", "Energies are from the valence-band top, and states are counted down to −12 eV, or −17 for In 5s. A shell may have gaps between its marks, so its centre is a mean and needn't be a level. Weight in a distant band can pull a mark far out, and the centre too.", "The U lowers the filled states of the shell that it acts on and raises the empty ones, so these figures depend on its size.", "The shares of the highest filled and the lowest empty state are means over any states that are degenerate with them. Those within 0.3 eV can differ, since a flatter band nearby can outweigh that state.", "The rest of the states lies in shells that aren't named, such as most elements' outer s, or in no orbital, as between the atoms. Most metals' empty p shells aren't projected on, so their neighbours' counts and shares take in part of that weight.", "These states are calculated without spin–orbit coupling, which would split In 5p.", "The remaining notes are on the crystal's structure and ground state.", "In our tests on five chlorides and bromides, the gap in r²SCAN with a U was up to 1.5 eV too narrow. We have tested no fluoride, whose gap may be several eV too narrow.", "r²SCAN+U can choose the wrong magnetic order, or give one to a crystal that really has none."], "caution": "The crystal's structure or ground state is in some doubt; see the notes after the results.", "structure": {"cell": {"a": 5.339, "c": 5.838}, "sites": [["Mn", "1a", 0, 0, 0], ["In", "1d", "1/3", "2/3", 0.5], ["Al", "1e", "2/3", "1/3", 0], ["F", "6l", 0.3758, 0.065, 0.8232]], "relaxed_in": "r²SCAN+U (U = 1.7 eV on Mn)", "starting_structure": "a calculated one from the Alexandria database"}, "values": {"filled_shells": {"Mn 3d": {"electrons_per_atom": 5.1, "centre_eV": -2.02, "lower_mark_eV": -5.3, "upper_mark_eV": -0.5}, "In 5s": {"electrons_per_atom": 1.9, "centre_eV": -1.05, "lower_mark_eV": -5.1, "upper_mark_eV": -0.3}, "In 5p": {"electrons_per_atom": 0.3, "centre_eV": -4.76, "lower_mark_eV": -6.3, "upper_mark_eV": -2.9}, "Al 3p": {"electrons_per_atom": 0.5, "centre_eV": -5.7, "lower_mark_eV": -6.2, "upper_mark_eV": -2.5}, "F 2p": {"electrons_per_atom": 5.7, "centre_eV": -4.62, "lower_mark_eV": -6.2, "upper_mark_eV": -3.3}}, "shares_within_0.3_eV_of_the_valence_band_top_percent": {"In 5s": 45, "Mn 3d": 27, "F 2p": 27, "Al 3p": 1, "the rest": 1}, "shares_within_0.3_eV_of_the_conduction_band_bottom_percent": {"In 5p": 78, "F 2p": 5, "Mn 3d": 2, "Al 3p": 2, "In 5s": 1, "the rest": 13}, "shares_of_the_highest_filled_state_percent": {"In 5s": 49, "F 2p": 29, "Mn 3d": 22}, "shares_of_the_lowest_empty_state_percent": {"In 5p": 79, "F 2p": 5, "Al 3p": 1, "the rest": 14}, "other_spins_edge_below_the_valence_band_top_eV": 0.26, "other_spins_edge_above_the_conduction_band_bottom_eV": 0.04, "top_and_bottom_have_opposite_spins": false}, "ground_state": {"method": "r²SCAN+U", "program": "our DFT code", "energy_above_hull_meV_per_atom": 50, "magnetic_order": "ferromagnetic", "kind_of_order_is_decided_in_this_method": false}, "notes_on_the_results": {"notes": ["The remaining notes are on the crystal's structure and ground state.", "The magnetic order is undecided, since the lowest states are too close to rank with confidence.", "The gap depends on the order: in r²SCAN+U and on the same k-points, another state, with opposed spins and no net moment, has a gap that is 0.12 eV wider."]}, "run_times": {"this_property": ["Our DFT code, r²SCAN+U single point with density of states (9 atoms, 180 k-points, 1,440-point k-mesh for the density of states, spin-polarised): 22 s on 16 vCPUs (AMD EPYC)."]}}